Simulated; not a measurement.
{"case": "H as an interstitial at the interface of TiN(111) on Si(111)", "method": "The results below are calculated by density functional theory, and not measured. Each follows the name of its functional. The learned potential PET-MAD relaxed 214 starting structures. From its lowest, the roomiest holes and displacements of the best, r²SCAN in our DFT code (PAW, 500 eV, Gaussian smearing of 0.1 eV) relaxed 28 to 0.02 eV/Å on a shifted 3×3 k-mesh, and gave the listed sites' values on 6×6. The slab has a dipole correction. Its two ends are held, at the distance that PET-MAD's relaxation or else the clean cell gave, unless r²SCAN's stress across it was over 0.3 GPa and so reset that. HSE06, also in our DFT code, ran on the whole cell at r²SCAN's structures. Its value is its difference from r²SCAN on 4×4, added to r²SCAN's. Taking that on 3×3 instead moves the energies and shifts that are given by up to 0.01 eV. For 4 of HSE06's sites our DFT code warned that a state with a gap or unpaired electrons might lie lower, which wasn't pursued. Band edges are the bulk crystal's in the same functional, placed in the cell by the potential at its atoms. For the lower density, only each region's lowest site, and any undistorted rival of a distorted one, were relaxed again by r²SCAN in a wider cell, with spin where they had it and values on 3×3. The meshes leave a change of under about 0.03 eV between the densities unresolved. A site has spin only where a moment is given. Nothing has spin–orbit coupling.", "check_against_measurements": "This method failed its check against measurements: r²SCAN missed 14 segregation and partition energies at silicides and germanides by 0.46 eV (root mean square), against 0.28 eV for guessing zero, though nearly all of those rest on one study each and about half weren't at equilibrium. Its shifts at the lowest site missed 22 measured changes in the effective barrier, mostly at unknown densities of dopant, by 0.26 eV, against 0.29 eV for guessing no change, and had the right sign for only 11 of the 15 that were 0.1 eV or more. No measurement tested the segregation energy from the semiconductor's interior, which site is lowest, the barriers themselves, or any value in HSE06 or at the lower density.", "numerical_checks": "In 24 cases at contacts, r²SCAN single points in VASP came within 0.08 eV of our DFT code's for one segregation energy each and any shift, and a finer k-mesh moved those by up to 0.04 eV. A longer search found no lower site for that energy but for a form of Se in Si that only a dense sheet can take. A slab thinner by a fifth moved four dopants' energies at one contact by up to 0.07 eV from the semiconductor's interior and 0.13 eV from the metal's.", "limits": "This is one ordered interface at 0 K, with one dopant atom in each cell. It has no steps, dislocations, vacancies, clusters or second phases, which can dominate a real sample, and nothing tests whether so much of the dopant would dissolve.", "interface": "Calculated figures here are r²SCAN's, unless another method is named. TiN (rock salt, space group Fm-3m, with a = 4.23 Å before straining) is laid with its (111) face on Si(111), and its [−1 1 0] direction along the semiconductor's [2 1 −3]. The semiconductor has r²SCAN's own lattice, and the contact is strained to fit it, by −2.8% both along that direction and across it. That leaves it under a mean compression of 12.0 GPa, which a relaxed film lacks. That stress raises a dopant's energy inside the contact by about 0.38 eV for each 5 Å³ that it adds, and does the opposite for one that shrinks the crystal. This orientation was picked because it fits a small cell, and needn't be the one in which a real film grows. The Si ends in a plane of 4 Si. The next plane has 7 Ti, and the one over it 7 N. The bonds from the semiconductor to the contact, up to 1.2 times the sum of the covalent radii, are 19 Si–Ti of 2.48 to 3.10 Å. The slab has 29 Å of the semiconductor under 16 Å of the contact. The contact's far face is held on the strained crystal's sites, and is bare. Hydrogen closes every bond of the semiconductor's far face. The learned potential PET-MAD searched over where the contact begins and how the two lie, and r²SCAN relaxed 2 of its lowest structures. The lowest of those was taken, with chemical potentials in the middle of their range. Short anneals with that potential then found no lower arrangement of the same atoms, and in r²SCAN another is only 0.12 eV higher. The search may have missed a lower structure, and kept only abrupt ones, so any mixing or further reaction of the two crystals is left out. The structure wasn't compared with a measured one.", "definitions": "The segregation energy is that of the cell with H on the lowest site found at the interface, less that with it on the lowest found in one side's interior, both as an interstitial. It is negative where the dopant prefers the interface, which reaches from about 3.0 Å under the boundary to 4.1 Å over it. The boundary is the height at which Si, below, meets TiN. The energies in sites count from that lowest site at the interface. Every cell is neutral and has one dopant, so in an interior too the dopants form a sheet. Its carriers can pass to the other side, 1 to 2 nm away, so that reference isn't a bulk crystal's at a set Fermi level. The shift is the doped cell's barrier for electrons less the clean cell's, from the electrostatic potential at the deep atoms of each side, so that it includes any band bending in the first 1 to 2 nm. The barrier for holes changes by as much the other way. A barrier lies between the Fermi level and a band edge of bulk Si, and is negative where the Fermi level is in that band. H was also tried in place of Si, with DFT only where the potential put that near the lowest. Sites that replace different atoms are compared at the chemical potentials that the crystals Si and TiN set. It wasn't tried in place of Ti or N, where it may lie lower.", "warnings": ["Some of these results are doubtful; see the notes after them."], "dopant_density_in_1e14_per_cm2": 1.95, "segregation_energy_eV": {"from the interior of Si": {"r2SCAN": -2.27, "HSE06": -2.4}, "from the interior of TiN": {"r2SCAN": -3.25, "HSE06": -3.27}}, "electron_barrier_shift_eV": {"r2SCAN": 0.08, "HSE06": 0.1}, "lowest_site_at_the_interface": {"relaxed_in": "r2SCAN", "place": "the interface", "sort": "as an interstitial", "height_over_the_boundary_A": 0.2, "neighbours": "3 Ti at 1.90 Å"}, "partition_energy_eV": {"inside TiN less inside Si": {"r2SCAN": 0.98, "HSE06": 0.87}}, "barriers_eV": {"r2SCAN": {"clean": {"for electrons": 0.13, "for holes": 0.65}, "doped": {"for electrons": 0.21, "for holes": 0.57}}, "HSE06": {"clean": {"for electrons": 0.26, "for holes": 0.89}, "doped": {"for electrons": 0.36, "for holes": 0.79}}}, "at_a_lower_density_in_r2SCAN": {"dopant_density_in_1e14_per_cm2": 0.65, "segregation_energy_eV": {"from the interior of Si": -2.29, "from the interior of TiN": -3.19}, "electron_barrier_shift_eV": 0.0, "neighbours_at_the_interface": "3 Ti at 1.89 Å"}, "sites": [{"relaxed_in": "r2SCAN", "place": "the interior of Si", "sort": "as an interstitial", "height_over_the_boundary_A": -15.3, "neighbours": "2 Si at 1.63 Å", "counts_as_the_interface": false, "energy_eV": {"r2SCAN": 2.27, "HSE06": 2.4}, "raises_the_upper_ends_levels_against_the_lowers_by_eV": {"r2SCAN": 0.11}}, {"relaxed_in": "r2SCAN", "place": "the interior of Si", "sort": "as an interstitial", "height_over_the_boundary_A": -13.7, "neighbours": "2 Si at 1.59 Å", "counts_as_the_interface": false, "energy_eV": {"r2SCAN": 2.37}, "raises_the_upper_ends_levels_against_the_lowers_by_eV": {"r2SCAN": 0.17}}, {"relaxed_in": "r2SCAN", "place": "the interface", "sort": "as an interstitial", "height_over_the_boundary_A": -2.1, "neighbours": "1 Si at 1.60 Å", "counts_as_the_interface": true, "energy_eV": {"r2SCAN": 1.7}, "electron_barrier_shift_eV": {"r2SCAN": 0.1}}, {"relaxed_in": "r2SCAN", "place": "the interface", "sort": "as an interstitial", "height_over_the_boundary_A": 0.0, "neighbours": "3 Ti at 1.87 to 2.05 Å", "counts_as_the_interface": true, "energy_eV": {"r2SCAN": 0.74}, "electron_barrier_shift_eV": {"r2SCAN": 0.18}}, {"relaxed_in": "r2SCAN", "place": "the interface", "sort": "in place of Si", "height_over_the_boundary_A": 0.2, "neighbours": "3 Ti at 1.88 Å", "replaces_atom": 84, "moved_off_that_site_A": 1.5, "largest_move_of_another_atom_A": 0.8, "counts_as_the_interface": true, "energy_eV": {"r2SCAN": -0.11, "HSE06": -0.18}, "electron_barrier_shift_eV": {"r2SCAN": 0.33, "HSE06": 0.36}}, {"relaxed_in": "r2SCAN", "place": "the interface", "sort": "as an interstitial", "height_over_the_boundary_A": 0.2, "neighbours": "3 Ti at 1.90 Å", "counts_as_the_interface": true, "energy_eV": {"r2SCAN": 0.0, "HSE06": 0.0}, "electron_barrier_shift_eV": {"r2SCAN": 0.08, "HSE06": 0.1}}, {"relaxed_in": "r2SCAN", "place": "the interface", "sort": "as an interstitial", "height_over_the_boundary_A": 0.3, "neighbours": "3 Ti at 1.83 to 1.88 Å", "counts_as_the_interface": true, "energy_eV": {"r2SCAN": 0.45}, "electron_barrier_shift_eV": {"r2SCAN": 0.22}}, {"relaxed_in": "r2SCAN", "place": "the interior of TiN", "sort": "as an interstitial", "height_over_the_boundary_A": 9.0, "neighbours": "4 Ti at 1.72 to 1.97 Å", "counts_as_the_interface": false, "energy_eV": {"r2SCAN": 3.27}}, {"relaxed_in": "r2SCAN", "place": "the interior of TiN", "sort": "as an interstitial", "height_over_the_boundary_A": 10.4, "neighbours": "4 Ti at 1.73 to 1.97 Å", "counts_as_the_interface": false, "energy_eV": {"r2SCAN": 3.25, "HSE06": 3.27}}], "change_in_an_electrons_potential_energy": {"about": "In r²SCAN, with the dopant on that lowest site: the median over the other atoms in slices of 4 Å, against the deep atoms of Si.", "height_over_the_boundary_A": [-29, -26, -22, -18, -14, -11, -6, -2, 2, 6, 10, 13, 17], "eV": [0.0, 0.0, 0.0, 0.0, 0.0, 0.0, 0.02, -0.02, -0.12, -0.08, -0.08, -0.08, -0.08]}, "structures": {"about": "Cartesian positions in Å, both relaxed in r²SCAN. The doped one has the lowest site at the interface, and began from PET-MAD's relaxed structure. Atoms count from 1.", "cell": [[7.6993, 0.0, 0.0], [-3.8496, 6.6678, 0.0], [0.0, 0.0, 61.5671]], "boundary_z": 37.8, "held_atoms": [1, 2, 8, 9, 15, 16, 22, 23, 29, 30, 31, 32, 139, 140, 146, 147, 153, 154, 160, 161, 167, 168, 174, 175, 181, 182], "clean": ["Si -1.911 3.330 7.996", "Si 0.014 4.441 8.755", "Si 0.014 4.441 11.110", "Si 1.939 5.553 11.898", "Si 1.939 5.553 14.255", "Si -3.836 6.665 15.040", "Si -3.835 6.665 17.398", "Si -3.836 6.663 7.995", "Si 1.939 1.107 8.754", "Si 1.939 1.107 11.108", "Si 3.863 2.219 11.896", "Si 3.863 2.219 14.253", "Si -1.911 3.331 15.036", "Si -1.911 3.331 17.392", "Si 1.939 3.330 7.995", "Si 3.864 4.441 8.755", "Si 3.864 4.441 11.110", "Si -1.911 5.553 11.896", "Si -1.911 5.554 14.253", "Si 0.013 6.665 15.040", "Si 0.014 6.666 17.398", "Si 0.014 6.663 7.995", "Si 5.788 1.107 8.755", "Si 5.789 1.107 11.110", "Si 0.014 2.219 11.896", "Si 0.015 2.219 14.253", "Si 1.938 3.331 15.040", "Si 1.939 3.331 17.398", "H -1.911 3.330 6.501", "H -3.837 6.663 6.500", "H 1.939 3.331 6.500", "H 0.015 6.663 6.500", "Si 1.938 1.109 18.187", "Si 1.938 1.109 20.546", "Si 3.864 2.221 21.331", "Si 3.865 2.220 23.691", "Si -1.912 3.333 24.484", "Si -1.912 3.333 26.846", "Si 0.015 4.439 27.637", "Si 0.018 4.433 30.005", "Si 1.936 5.556 30.793", "Si 0.012 4.442 18.182", "Si 0.011 4.442 20.539", "Si 1.938 5.555 21.312", "Si 1.939 5.555 23.663", "Si -3.846 6.663 24.465", "Si 3.848 6.663 26.821", "Si 1.938 1.111 27.540", "Si 1.938 1.110 29.868", "Si 3.809 2.211 30.743", "Si 5.788 1.111 18.182", "Si 5.789 1.112 20.539", "Si 0.013 2.222 21.331", "Si 0.013 2.223 23.691", "Si 1.939 3.342 24.465", "Si 1.942 3.348 26.821", "Si 3.865 4.449 27.636", "Si 3.868 4.456 30.005", "Si -1.897 5.608 30.743", "Si 3.865 4.442 18.182", "Si 3.866 4.441 20.538", "Si -1.912 5.554 21.331", "Si -1.913 5.553 23.691", "Si 0.021 6.660 24.465", "Si 0.024 6.655 26.821", "Si 5.781 1.110 27.636", "Si 5.774 1.110 30.004", "Si 0.049 2.180 30.742", "Si 1.937 5.555 33.165", "Si 3.858 6.610 34.021", "Si 3.922 6.461 36.449", "Si 1.936 1.115 36.683", "Si 3.773 2.203 33.105", "Si -1.910 3.332 33.421", "Si -1.905 3.336 35.663", "Si -0.394 4.580 36.804", "Si -1.881 5.643 33.105", "Si 3.912 0.023 34.022", "Si 4.013 0.159 36.452", "Si 6.113 1.404 36.805", "Si 0.076 2.149 33.105", "Si 1.893 3.363 34.018", "Si 1.743 3.393 36.445", "Si 3.962 4.020 36.806", "Ti 3.605 5.262 38.921", "N 2.519 3.963 40.047", "Ti -3.011 6.507 41.249", "N 3.597 5.233 42.515", "Ti 1.944 1.108 43.772", "Ti -1.311 6.214 38.778", "N -2.448 4.926 40.009", "Ti 3.592 0.783 41.248", "N -1.355 6.189 42.514", "Ti 4.693 2.064 43.785", "Ti 0.290 1.373 38.782", "N 6.882 0.182 40.045", "Ti 1.399 2.698 41.246", "N 0.291 1.425 42.514", "Ti 2.498 3.967 43.786", "Ti -1.909 3.331 38.760", "N 4.681 2.066 40.009", "Ti -0.823 4.609 41.248", "N -1.908 3.332 42.514", "Ti 0.297 5.865 43.787", "Ti 5.212 0.473 38.919", "N 0.276 5.850 40.044", "Ti 6.361 1.752 41.253", "N 5.241 0.480 42.514", "Ti -0.258 3.012 43.783", "Ti 2.996 2.408 38.779", "N 1.943 1.107 40.035", "Ti 4.143 3.628 41.252", "N 3.041 2.379 42.513", "Ti -2.451 4.917 43.781", "Ti 0.857 4.257 38.918", "N -0.256 3.001 40.008", "Ti 1.945 5.551 41.268", "N 0.836 4.280 42.513", "Ti 6.890 0.153 43.786", "N -3.008 6.507 45.005", "Ti 3.041 2.379 46.240", "N 3.590 0.790 45.004", "Ti -1.909 3.332 46.237", "N 1.393 2.694 45.005", "Ti 3.591 5.236 46.234", "N -0.808 4.598 45.009", "Ti 5.241 0.476 46.236", "N 6.342 1.742 45.008", "Ti 0.841 4.287 46.236", "N 4.143 3.649 45.008", "Ti -1.358 6.190 46.237", "N 1.942 5.553 45.011", "Ti 0.294 1.428 46.236", "N 1.941 1.106 47.491", "Ti 4.136 3.645 48.747", "N 3.040 2.377 49.983", "Ti -2.461 4.918 51.227", "N 4.139 3.647 52.426", "Ti -1.360 6.188 53.822", "N -2.460 4.918 55.067", "N 4.692 2.060 47.491", "Ti -0.814 4.600 48.747", "N -1.909 3.329 49.983", "Ti 0.290 5.870 51.227", "N -0.810 4.600 52.426", "Ti 5.239 0.473 53.822", "N 0.289 5.871 55.067", "N 2.490 3.965 47.490", "Ti -3.014 6.505 48.748", "N 3.591 5.235 49.983", "Ti 1.939 1.107 51.224", "N -3.009 6.504 52.427", "Ti 3.039 2.378 53.822", "N 1.939 1.108 55.067", "N 0.291 5.869 47.490", "Ti 6.335 1.739 48.748", "N 5.238 0.473 49.984", "Ti -0.258 3.011 51.227", "N 6.339 1.743 52.427", "Ti 0.839 4.283 53.822", "N -0.261 3.013 55.067", "N -0.259 3.012 47.489", "Ti 1.936 5.551 48.750", "N 0.839 4.281 49.984", "Ti 6.890 0.154 51.225", "N 1.940 5.552 52.426", "Ti 0.289 1.425 53.822", "N 6.889 0.155 55.067", "N -2.460 4.917 47.491", "Ti 3.586 0.788 48.744", "N -1.360 6.186 49.983", "Ti 4.690 2.057 51.226", "N 3.590 0.790 52.428", "Ti -1.910 3.331 53.822", "N 4.689 2.060 55.067", "N 6.892 0.153 47.489", "Ti 1.386 2.692 48.747", "N 0.289 1.426 49.983", "Ti 2.491 3.966 51.227", "N 1.390 2.695 52.426", "Ti 3.589 5.236 53.822", "N 2.489 3.965 55.067"], "doped": ["Si -1.911 3.330 7.711", "Si 0.014 4.441 8.470", "Si 0.016 4.442 10.823", "Si 1.940 5.553 11.609", "Si 1.941 5.553 13.965", "Si -3.834 6.665 14.749", "Si -3.833 6.666 17.106", "Si -3.836 6.663 7.710", "Si 1.939 1.107 8.469", "Si 1.940 1.108 10.822", "Si 3.865 2.219 11.608", "Si 3.865 2.220 13.964", "Si -1.909 3.331 14.747", "Si -1.908 3.332 17.103", "Si 1.939 3.330 7.710", "Si 3.864 4.441 8.470", "Si 3.865 4.442 10.823", "Si -1.910 5.553 11.608", "Si -1.909 5.554 13.964", "Si 0.016 6.665 14.749", "Si 0.016 6.666 17.106", "Si 0.014 6.663 7.710", "Si 5.788 1.107 8.470", "Si 5.790 1.107 10.823", "Si 0.015 2.219 11.608", "Si 0.016 2.219 13.964", "Si 1.940 3.331 14.750", "Si 1.941 3.331 17.106", "H -1.911 3.330 6.216", "H -3.837 6.663 6.215", "H 1.939 3.331 6.215", "H 0.015 6.663 6.215", "Si 1.941 1.109 17.892", "Si 1.942 1.110 20.249", "Si 3.867 2.221 21.034", "Si 3.868 2.221 23.391", "Si -1.908 3.333 24.180", "Si -1.907 3.334 26.539", "Si 0.020 4.441 27.325", "Si 0.024 4.437 29.687", "Si 1.943 5.557 30.478", "Si 0.015 4.443 17.889", "Si 0.016 4.443 20.245", "Si 1.942 5.555 21.024", "Si 1.943 5.556 23.377", "Si -3.837 6.667 24.170", "Si 3.859 6.668 26.525", "Si 1.943 1.112 27.277", "Si 1.943 1.112 29.618", "Si 3.838 2.224 30.446", "Si 5.791 1.110 17.889", "Si 5.792 1.111 20.245", "Si 0.017 2.222 21.033", "Si 0.017 2.223 23.391", "Si 1.944 3.338 24.170", "Si 1.947 3.341 26.525", "Si 3.869 4.450 27.325", "Si 3.873 4.456 29.687", "Si -1.892 5.583 30.446", "Si 3.867 4.443 17.889", "Si 3.868 4.443 20.245", "Si -1.909 5.555 21.034", "Si -1.908 5.555 23.391", "Si 0.021 6.663 24.170", "Si 0.022 6.661 26.526", "Si 5.787 1.111 27.326", "Si 5.782 1.111 29.688", "Si 0.033 2.198 30.447", "Si 1.944 5.557 32.843", "Si 3.878 6.623 33.664", "Si 3.925 6.542 36.073", "Si 1.945 1.115 36.679", "Si 3.813 2.226 32.805", "Si -1.904 3.336 33.361", "Si -1.906 3.334 35.645", "Si -0.249 4.543 36.694", "Si -1.877 5.607 32.805", "Si 3.903 0.032 33.658", "Si 3.951 0.111 36.064", "Si 6.007 1.294 36.697", "Si 0.047 2.172 32.806", "Si 1.901 3.349 33.661", "Si 1.810 3.351 36.070", "Si 3.921 4.165 36.701", "Ti 3.590 5.273 38.928", "N 2.525 3.968 40.051", "Ti -3.013 6.512 41.257", "N 3.594 5.235 42.519", "Ti 1.942 1.107 43.785", "Ti -1.332 6.203 38.816", "N -2.434 4.920 40.009", "Ti 3.585 0.781 41.256", "N -1.359 6.189 42.512", "Ti 4.689 2.064 43.786", "Ti 0.287 1.392 38.820", "N 6.870 0.188 40.050", "Ti 1.399 2.697 41.254", "N 0.287 1.425 42.511", "Ti 2.493 3.969 43.792", "Ti -1.911 3.330 38.714", "N 4.675 2.085 40.011", "Ti -0.827 4.599 41.242", "N -1.912 3.332 42.516", "Ti 0.291 5.865 43.792", "Ti 5.206 0.459 38.925", "N 0.271 5.841 40.049", "Ti 6.348 1.758 41.242", "N 5.238 0.482 42.519", "Ti -0.262 3.011 43.785", "Ti 3.011 2.399 38.822", "N 1.938 1.109 40.033", "Ti 4.148 3.634 41.243", "N 3.037 2.381 42.512", "Ti -2.454 4.922 43.784", "Ti 0.869 4.264 38.924", "N -0.275 2.991 40.008", "Ti 1.940 5.553 41.287", "N 0.833 4.280 42.518", "Ti 6.884 0.158 43.792", "N -3.011 6.508 45.009", "Ti 3.039 2.379 46.244", "N 3.587 0.791 45.009", "Ti -1.910 3.332 46.235", "N 1.392 2.696 45.009", "Ti 3.588 5.239 46.234", "N -0.812 4.600 45.012", "Ti 5.238 0.476 46.233", "N 6.338 1.745 45.012", "Ti 0.838 4.287 46.233", "N 4.140 3.649 45.011", "Ti -1.363 6.191 46.240", "N 1.939 5.554 45.013", "Ti 0.291 1.430 46.240", "N 1.939 1.106 47.492", "Ti 4.135 3.648 48.750", "N 3.038 2.378 49.986", "Ti -2.462 4.918 51.226", "N 4.138 3.648 52.428", "Ti -1.360 6.188 53.823", "N -2.460 4.918 55.067", "N 4.690 2.060 47.493", "Ti -0.815 4.599 48.749", "N -1.910 3.329 49.986", "Ti 0.289 5.872 51.229", "N -0.810 4.600 52.428", "Ti 5.239 0.473 53.823", "N 0.289 5.871 55.067", "N 2.487 3.966 47.493", "Ti -3.014 6.507 48.752", "N 3.589 5.236 49.985", "Ti 1.939 1.108 51.227", "N -3.010 6.505 52.428", "Ti 3.039 2.378 53.823", "N 1.939 1.108 55.067", "N 0.290 5.871 47.493", "Ti 6.331 1.742 48.750", "N 5.238 0.472 49.985", "Ti -0.259 3.013 51.227", "N 6.338 1.743 52.427", "Ti 0.839 4.283 53.823", "N -0.261 3.013 55.067", "N -0.261 3.013 47.493", "Ti 1.935 5.550 48.753", "N 0.838 4.282 49.985", "Ti 6.890 0.155 51.228", "N 1.939 5.553 52.427", "Ti 0.289 1.425 53.823", "N 6.889 0.155 55.067", "N -2.462 4.918 47.493", "Ti 3.582 0.790 48.751", "N -1.361 6.186 49.985", "Ti 4.689 2.060 51.227", "N 3.589 0.790 52.429", "Ti -1.910 3.331 53.823", "N 4.689 2.060 55.067", "N 6.888 0.154 47.492", "Ti 1.385 2.691 48.750", "N 0.286 1.426 49.985", "Ti 2.490 3.965 51.227", "N 1.389 2.695 52.428", "Ti 3.589 5.236 53.823", "N 2.489 3.965 55.067", "H 1.938 5.556 38.034"]}, "notes_on_the_results": {"warnings": ["At the interface r²SCAN puts H 0.11 eV lower in place of Si, so the main values aren't those of its lowest site.", "In r²SCAN the fit leaves TiN under a mean pressure of 12.0 GPa, which can move a misfitting dopant's energy there by tenths of an eV from a relaxed film's.", "1 of the relaxed structures had rearranged the cell in a way that also lowers the clean one, and was set aside. So the clean structure isn't the lowest of its composition."]}, "run_times": ["r²SCAN relaxation in our DFT code, 44 runs (182 to 183 atoms): 225 to 1,310 s each on 16 vCPUs (AMD EPYC).", "search of the dopant's sites with the learned potential PET-MAD (182 atoms): 732 s on 16 vCPUs (AMD EPYC).", "r²SCAN single point in our DFT code, 23 runs (2 to 183 atoms): 3 to 869 s each on 16 vCPUs (AMD EPYC).", "run in our DFT code that needed a larger machine, 2 runs (183 atoms): 582 to 1,326 s each on 16 vCPUs (AMD EPYC).", "r²SCAN relaxation in our DFT code, 5 runs (183 to 547 atoms): 434 to 1,765 s each on 32 vCPUs (AMD EPYC).", "HSE06 single point in our DFT code, 5 runs (182 to 183 atoms): 499 to 767 s each on 60 vCPUs (AMD EPYC, Intel Xeon).", "HSE06 single point in our DFT code, 5 runs (182 to 183 atoms): 412 to 815 s each on 32 vCPUs (AMD EPYC, Intel Xeon).", "HSE06 single point in our DFT code (2 atoms): 7 s on 16 vCPUs (AMD EPYC).", "run in our DFT code that needed a larger machine (547 atoms): 1,346 s on 32 vCPUs (AMD EPYC).", "r²SCAN relaxation in our DFT code (547 atoms): 1,020 s on 60 vCPUs (Intel Xeon).", "r²SCAN single point in our DFT code, 4 runs (546 to 547 atoms): 407 to 1,983 s each on 60 vCPUs (AMD EPYC, Intel Xeon).", "run in our DFT code that needed a larger machine, 3 runs (547 atoms): 1,265 to 1,477 s each on 60 vCPUs (Intel Xeon).", "r²SCAN band edges of a bulk crystal in our DFT code, 2 runs (2 atoms): 5 s each on 16 vCPUs (AMD EPYC).", "HSE06 band edges of a bulk crystal in our DFT code (2 atoms): 7 s on 16 vCPUs (AMD EPYC)."]}